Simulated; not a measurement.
{"formula": "MgCdSeS", "space_group": "R3m", "property": "lattice thermal conductivity", "of": {"temperature_K": 300}, "method": {"name": "the phonons' Boltzmann equation with three-phonon, four-phonon and isotope scattering, and wave-like tunnelling between branches, on forces from r²SCAN+rVV10", "program": "The DFT code, phono3py 4.13 and FourPhonon 1.3, with our own scripts for the force constants", "known_error": "In our test of r²SCAN near 300 K on 44 crystals that are bonded in three dimensions, it lay typically 13% above single crystals' measured values and 50% above polycrystals', and one in ten was off by a factor of 2."}, "notes": ["Mg and Cd are ordered here on sites with like surroundings, over which a real sample may mix them at random. The conductivity is the ordered model's. Scattering by disorder is left out, so the disordered alloy's may be several times lower, above all where it mixes unlike masses.", "The conductivity is a mean over directions, for the perfect lattice as it is at 0 K, whether or not that survives to this temperature.", "The force constants were fitted to the forces in 150 randomly displaced supercells, with Born charges found by perturbation theory with r²SCAN.", "The strongest bonds set the cubic forces' share, which says little of a loosely held atom.", "The carriers' medians are weighted by the heat that each mode carries, and that of the free path needn't be the product of the other two. These medians follow whichever modes still carry the heat, so more scattering can raise them.", "Branches are counted from the lowest at each wavevector.", "The phonons' mesh has 3,249 wavevectors, and a listed mode's share of the heat is that of all its equivalent wavevectors together. The modes nearest Γ also stand for the longer waves that the mesh misses, so their shares, and those of the lowest frequencies, depend on the mesh. The four-phonon rates are sampled at random, so the lifetime and share of a mode that is scattered mostly that way can be far off.", "Tunnelling between branches is in the conductivity, and is left out of the shares of the heat and of the medians.", "The grains' walls are taken to scatter every phonon. The values by axis within one grain have the bulk crystal's tunnelling.", "Wavevectors q are in the reciprocal axes of the conventional cell.", "The remaining notes are on the crystal's structure and ground state.", "The gap in r²SCAN+rVV10 is typically 20 to 30% too narrow, by our tests."], "caution": "Some of these results are doubtful; see the notes after them.", "values": {"conductivity_W_per_m_K": 8.5, "conductivity_by_axis_W_per_m_K": {"a": 9.5, "b": 9.5, "c": 6.5}, "isotopically_pure_conductivity_W_per_m_K": 8.7, "conductivity_in_100_nm_grains_W_per_m_K": 5.3, "conductivity_by_axis_within_one_100_nm_grain_W_per_m_K": {"a": 6.5, "b": 6.5, "c": 3.0}, "frequency_below_which_heat_is_carried_in_100_nm_grains_cm-1": {"50%": 77, "90%": 167}, "percent_of_heat_by_the_lowest_three_branches_in_100_nm_grains": 47, "lattice_thermal_diffusivity_mm2_per_s": 5.6, "isochoric_heat_capacity_MJ_per_m3_K": 1.51, "heat_carriers": {"median_free_path_nm": 27, "median_speed_km_per_s": 2.3, "median_lifetime_ps": 16, "percent_of_heat_capacity_that_carries_half_the_heat": 4.3}, "frequency_below_which_heat_is_carried_cm-1": {"50%": 51, "90%": 143}, "percent_of_heat_by_frequency_cm-1": {"0 to 20": 14, "20 to 40": 27, "40 to 60": 14, "60 to 80": 10, "80 to 100": 7, "100 to 120": 9, "120 to 140": 8, "140 to 160": 3, "160 to 180": 2, "180 to 200": 1, "over 200": 4}, "percent_of_heat_by_branch": {"1": 17, "2": 23, "3": 22, "4": 21, "5": 10, "6": 3, "7 to 12": 5}, "modes_that_carry_the_most_heat": [{"branch": 3, "at": "q = (1/19, 0, 0)", "equivalent_wavevectors": 6, "frequency_cm-1": 22, "speed_km_per_s": 4.3, "lifetime_ps": 120, "percent_of_heat": 3.5}, {"branch": 3, "at": "q = (0, 0, 1/3)", "equivalent_wavevectors": 2, "frequency_cm-1": 26, "speed_km_per_s": 4.8, "lifetime_ps": 180, "percent_of_heat": 2.7}, {"branch": 1, "at": "q = (1/19, 0, 0)", "equivalent_wavevectors": 6, "frequency_cm-1": 10, "speed_km_per_s": 2.3, "lifetime_ps": 260, "percent_of_heat": 2.1}, {"branch": 2, "at": "q = (0, 1/19, 1/3)", "equivalent_wavevectors": 6, "frequency_cm-1": 19, "speed_km_per_s": 2.7, "lifetime_ps": 170, "percent_of_heat": 1.9}, {"branch": 3, "at": "q = (1/19, 0, 1/3)", "equivalent_wavevectors": 6, "frequency_cm-1": 30, "speed_km_per_s": 4.0, "lifetime_ps": 76, "percent_of_heat": 1.8}, {"branch": 2, "at": "q = (1/19, 0, 0)", "equivalent_wavevectors": 6, "frequency_cm-1": 10, "speed_km_per_s": 2.0, "lifetime_ps": 280, "percent_of_heat": 1.8}, {"branch": 3, "at": "q = (0, 1/19, 1/3)", "equivalent_wavevectors": 6, "frequency_cm-1": 31, "speed_km_per_s": 3.8, "lifetime_ps": 71, "percent_of_heat": 1.6}, {"branch": 1, "at": "q = (1/19, 0, 1/3)", "equivalent_wavevectors": 6, "frequency_cm-1": 16, "speed_km_per_s": 2.0, "lifetime_ps": 250, "percent_of_heat": 1.5}], "heat_capacity_weighted_anharmonic_linewidth_percent_of_frequency": 1.5, "cubic_forces_at_classical_thermal_displacements_percent_of_harmonic": 22, "four_phonon_percent_of_heat_carrying_phonons_scattering": 21, "tunnelling_percent_of_conductivity": 1}, "structure": {"cell": {"a": 4.15, "c": 20.441}, "sites": [["Mg", "3a", 0, 0, 0], ["Cd", "3a", 0, 0, 0.4907], ["Se", "3a", 0, 0, 0.8745], ["S", "3a", 0, 0, 0.3667]], "relaxed_in": "r²SCAN+rVV10", "starting_structure": "a calculated one from the Alexandria database"}, "ground_state": {"method": "r²SCAN+rVV10", "program": "dft", "energy_above_hull_meV_per_atom": 68, "magnetic_order": "none"}, "notes_on_the_results": {"notes": ["The conductivity would be 31% higher without four-phonon scattering, and 5% lower in the relaxation-time approximation.", "Our own correction for the longest sound waves, which phono3py's mesh samples poorly, gives 8% of the conductivity.", "By the fitted force constants, the lowest optical mode at Γ is 54 cm⁻¹, moving the atoms mostly perpendicular to c, with 42% of its kinetic energy on S, 34% on Mg and 17% on Cd; and the lowest mode of the waves that double the cell, at q = (0, 0, 3/2), is 28 cm⁻¹, moving the atoms mostly perpendicular to c, with 62% of its kinetic energy on Cd and 37% on Se. Under 40 cm⁻¹ the fit can be off by tens of cm⁻¹, and can hide a weak instability.", "A separate calculation of its harmonic spectrum, by frozen waves, found no imaginary mode at its own wavevectors."]}, "run_times": {"this_property": ["Drawing of randomly displaced supercells: 1 s on 4 vCPUs (Intel Xeon).", "r²SCAN+rVV10 single point, 62 runs: from 8 s (28 atoms, 12 k-points) to 28 s (32 atoms, 24 k-points) on 16 vCPUs (AMD EPYC), summing to 14 min.", "r²SCAN+rVV10 single point, 92 runs: from 11 s (16 atoms, 2×2×2 k-mesh) to 29 s (24 atoms, 12 k-points) on 4 vCPUs (AMD EPYC), summing to 33 min.", "r²SCAN DFPT permittivity and Born charges with their ground state (4 atoms, 196 k-points, further k-points of its own for the field's response): 42 s on 4 vCPUs (AMD EPYC).", "phono3py and FourPhonon, phonon Boltzmann transport with three-phonon scattering and randomly sampled four-phonon processes, after a fit of force constants to given forces (4 atoms, 3,249 three-phonon q-points): 3.4 min on 16 vCPUs (Intel Xeon).", "Together these used 6.8 vCPU-hours."]}}